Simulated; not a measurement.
{"title": "A matched pair for the selective deposition of Ru: Ru(dmbd)(CO)₃, with aniline as the inhibitor, on Ru(0001) and on SiOCH", "precursor": "Ru(dmbd)(CO)₃ [tricarbonyl(2,3-dimethylbutadiene)ruthenium]", "inhibitor": "aniline", "co-reactant": "H₂ [hydrogen]", "series": ["Selective deposition: each precursor, after aniline, on two surfaces. The first is bare Ru(0001), and the second is methylated amorphous SiO₂ (a model of SiOCH), with 2.8 Si–CH₃ and 1.4 OH per nm²", "Selective deposition: Ru(dmbd)(CO)₃ [tricarbonyl(2,3-dimethylbutadiene)ruthenium], after each inhibitor, on two surfaces. The first is bare Ru(0001), and the second is methylated amorphous SiO₂ (a model of SiOCH), with 2.8 Si–CH₃ and 1.4 OH per nm²"], "method": "Plane-wave PAW DFT, on periodic slabs. Learned potentials quenched any glass and proposed the poses and paths, and r²SCAN+rVV10 refined the lowest, so it gives the structures, bond lengths and charges. The other functionals' energies are single points on those structures, with hybrids only where the slab has a gap. A lower pose or path may exist, and only a few sorts of first reaction were searched. On a layer those were up to three sorts at what is left of the surface, and one attack on the inhibitor.", "known_errors": "Such calculations failed our test of whether they predict a measured selectivity. A kinetic rule, which we fixed beforehand, turned their energies into a call of growth on one surface, on the other, or with no selectivity. It was right for 22 of 50 published cases (44%), where always saying “no selectivity” is right for 25. Of the 25 selective cases it got 6 and had 3 backwards, and it called 9 of the other 25 selective. Where all the functionals agreed it was right for 19 of 38. On 24 further cases it got 11, as does that same guess. This tests the slabs, the energies and that rule together, and says nothing of any one energy's accuracy. The simpler comparisons of rates that are given here weren't tested themselves, and neither they nor the methods' agreement should be read as a forecast of whether or where a film grows. Each surface is one small, ideal patch, which is taken to stay as it is. A rate is that of the most reactive site that was found, however scarce, so a face with few such sites can seem as reactive as one with many. Steps, grain boundaries, dirt, later reactions, the precursor's decomposition in the gas and the growth of nuclei are left out, so a ratio of first steps' rates isn't a film's selectivity. This method's transition states missed our check against measurements: r²SCAN+rVV10 put 18 of 19, mostly of small molecules on silicon and metals, lower against the gas than experiments do, and was off by 0.38 eV on average (76% of their mean size, or 3.7 decades in a rate at 250 °C), and rev-vdW-DF2 by 0.30 eV (59%). A second check judged r²SCAN+rVV10's mean errors by pass marks that we fixed beforehand. Its measurements are mostly of small molecules, and its desorptions mostly of weakly bound ones, near 200 K. The 55 free-energy barriers to desorption from metals were 22% off, mostly too high, which passes, but is no better than guessing one value for all (rev-vdW-DF2 was 30% off, mostly too low, and misses). Without Au and Ag r²SCAN+rVV10's error is 32%, which would miss. The 31 on bare oxides and graphite were 18% off, which passes (rev-vdW-DF2 was 29% off, and misses). The 20 prefactors of desorption were 1.5 decades off, mostly too high, which only just passes, but is no better than guessing one value for all. The 16 free-energy barriers to a first reaction on metals were 26% off, mostly too low, which misses (rev-vdW-DF2 was 26% off, mostly too low, and misses). The 14 free-energy barriers to a layer's decomposition on metals were 51% off, mostly too high, which misses, and is no better than guessing one value for all (rev-vdW-DF2 was 50% off, and misses). The worst was four times too high, in a perfect layer that left its fragments no free site, and 3 more layers gave no value. The 10 chances that a precursor reacts at a collision were 4.2 decades off, too high in 8, which misses, and is no better than guessing one value for all (rev-vdW-DF2 was 4.0 decades off, too high in 8, and misses). About half of those references are our estimates from the dose that saturates a face, whereas the calculation is for its best site. The 12 chances that H₂ or CH₄ reacts at a collision with a metal were 1.6 decades off, too high in 12, which passes (rev-vdW-DF2 was 1.0 decades off, too high in 10, and passes). The 43 full layers' densities were 27% off, which misses. On metals the outcome was right for 42 of 43 molecules that react on heating, and 18 of 27 that leave whole, which misses. Another 5 of its slowest cases hadn't ended. No rate was checked for a precursor of Mo, Ru or Hf, on a native oxide, or for any precursor on a layer. The SiOCH slab may not be in its lowest form. ", "definitions": "Energies are electronic ones, in eV, with no zero-point term. A binding energy, a top and a reaction energy count from the surface and the molecule apart, and are negative where they lie lower. A reaction's top is its highest saddle, or what stands in for one, and its products may lie higher still. Its barrier is that top above the whole molecule's bound state, as it's given. No barrier was searched between that state and the gas or a path's start, so the desorption barrier is taken as the binding's size. A reaction's values are those of the site where its path was followed, and its product may lie lower at another. A table of the fastest reaction's rates takes each method's own fastest at each temperature. But on a layer each reaction's way in from the gas was followed too, and gives the top where it's the harder step. A layer's loss counts from the intact layer, with any co-reactant apart. It's that of one of the better-held molecules, so a weaker one may go sooner, and the last ones later. A method that has no value for it is given r²SCAN+rVV10's in the fates. Those and the uptakes are a freshly dosed layer's, before any co-reactant. A star marks what is bound to the surface, and ·H a molecule or ligand that has taken up a hydrogen.", "rates": {"about": "Rates are by transition-state theory, from each named method's energies on r²SCAN+rVV10's structures, with a value for each temperature. The spread is the range of the methods' logarithms. rev-vdW-DF2 and optB88-vdW are close kin, so their agreement shows little. Gases are ideal, with their translation, rigid rotation, symmetry number and spin. Calculated vibrations are r²SCAN+rVV10's harmonic ones, of the whole molecule and of the surface's light atoms that it engages. A small imaginary one counts as real, and any under 50 cm⁻¹ is raised to that. Estimated vibrations come from a rule of ours, which turns a gas's rigid motions into soft vibrations and is fitted to calculated ones, so their prefactors are only typical ones. On 919 calculated states, most of them outside that fit, it misses the free energy's thermal part by 12% on average (about 13-fold in a rate at 280 °C), and by far more with bulky ligands, so it's shifted to match a like calculated state where there is one. For a bulky precursor that is bonded or reacting on an insulator's layer, that shift instead comes from fits of ours to how tightly its structure is held, made on about 4,000 calculated states. With each face left out in turn, they miss those states' thermal part by 5% on average (about threefold in a rate at 250 °C). They're less sure in the most crowded states, and at a top that is no saddle. On a conductor's layer the same fits are used, and are less sure, since they were made on insulators. They're corrected there by half of their mean miss on the clean face, for that precursor or else for others. Every site is taken to cover 0.2 nm², to match the calculated one, to ignore its neighbours and to trap each molecule that strikes it while it's empty. Desorption follows from that by detailed balance. “At once” marks a constant over kT/h, about 10¹³ s⁻¹, where this theory fails and no spread is given. A reaction's rate is how fast an unreacted site is converted for good, if that were its only reaction. A product can fall back until its by-product leaves, or until a further step uses it up, which is assumed to take a second. Only the time that a site spends unreacted is counted, unless a reaction's note says otherwise, so a rate can exceed that step's. A reaction with no barrier, whose product lies below the bound molecule, is taken straight from the gas, with no wait as that molecule, so its rate is an upper limit. A layer's group that leaves as a molecule counts as lost only once it's in the gas. An H atom that splits off an arriving molecule on a metal is assumed not to return. The rate includes the wait for a molecule, so it can't exceed the collisions, and methods that all reach that limit may still differ on the barrier. Tunnelling, other conformers and a weakly bound molecule's free gliding are left out, so the spread isn't the whole error. These are single steps on an ideal face, and not rates of growth.", "celsius": [150, 250, 350], "pressures_Pa": {"precursor": 10, "inhibitor": 100, "co-reactant": 100}}, "surfaces": {"Ru(0001)": {"is": "bare Ru(0001)", "work_function_eV": {"r²SCAN+rVV10": 5.15}}, "SiOCH": {"is": "methylated amorphous SiO₂ (a model of SiOCH), with 2.8 Si–CH₃ and 1.4 OH per nm²", "note": "This is one patch of 1.5 nm² of one glass, whose sites differ from each other and from other patches'. It has strained small rings, and hollows about 5 Å deep. Its methyls are all on top, where a real low-k film also has them inside, and often pores.", "slab's_band_edges_from_the_vacuum_eV": {"r²SCAN+rVV10": {"highest_filled": -7.73, "lowest_empty": -1.43}, "HSE06-D3(BJ)": {"highest_filled": -8.57, "lowest_empty": -1.24}}}}, "precursor_on_the_clean_surfaces": {"Ru(0001)": {"cell": "1.01 nm², 64 atoms before the gas, 3×3 k-points and 540 eV", "whole_molecule": {"held_by": "9 bonds between its C and the face's Ru, 3 bonds between its O and the face's Ru and 3 bonds between its Ru and the face's Ru", "shortest_distances_Å": {"its C to the face's Ru": 2.13, "its O to the face's Ru": 2.13, "its Ru to the face's Ru": 2.76}, "its_most_stretched_bond": "C–O, by 9%", "bader_charge_of_the_bound_molecule_e": -1.48, "binding_energy_eV": {"r²SCAN+rVV10": -4.14, "rev-vdW-DF2": -3.49, "optB88-vdW": -3.22, "spread": "0.92 eV (22%)"}, "vibrations": "calculated", "desorption": {"log10_prefactor_per_second_at_250_C": 20.8, "log10_rate_constant_per_second": {"r²SCAN+rVV10": [-28.4, -19.0, -12.6], "rev-vdW-DF2": [-20.7, -12.7, -7.4], "optB88-vdW": [-17.4, -10.1, -5.1], "spread": [11.0, 8.9, 7.5]}}}, "fastest_reaction_by_r²SCAN+rVV10_at_250_C": {"equation": "Ru(dmbd)(CO)₃ → Ru(dmbd)(CO)₂* + CO*", "doubts": ["Some of these results are doubtful; see the notes after them."], "sort": "scission of its Ru–CO bond", "bader_charge_of_the_gas's_atoms_at_its_end_e": -1.04, "reaction_energy_eV": {"r²SCAN+rVV10": -4.6, "rev-vdW-DF2": -3.95, "optB88-vdW": -3.8, "spread": "0.80 eV (17%)"}, "vibrations": "calculated", "notes_on_the_results": {"doubts": ["No barrier was found on the path to its product, so its rate is an upper limit.", "Its reaction energy is that of a lower form of the product, to which no way was calculated."]}}, "other_reactions": [{"equation": "Ru(dmbd)(CO)₃ → C₉H₉O₃Ru* + H*, by C–H scission", "doubts": ["Some of these results are doubtful; see the notes after them."], "r²SCAN+rVV10": {"reaction_energy_eV": -4.82}, "notes_on_the_results": {"doubts": ["In its product's settled form a further bond (Ru–C) is 43% longer than in the gas, and so has all but parted.", "Its reaction energy is that of a lower form of the product, to which no way was calculated."]}}]}, "SiOCH": {"cell": "1.45 nm², 109 atoms before the gas, 1×1 k-points and 540 eV", "whole_molecule": {"held_by": "1 hydrogen bond between its O and the face's H", "shortest_distances_Å": {"its O to the face's H": 2.14}, "bader_charge_of_the_bound_molecule_e": 0.0, "binding_energy_eV": {"r²SCAN+rVV10": -0.69, "rev-vdW-DF2": -0.59, "optB88-vdW": -0.89, "HSE06-D3(BJ)": -0.77, "ωB97M-V": -0.72, "spread": "0.30 eV (43%)"}, "vibrations": "calculated", "desorption": {"log10_rate_constant_per_second": {"r²SCAN+rVV10": [11.8, "at once", "at once"], "rev-vdW-DF2": [12.9, "at once", "at once"], "optB88-vdW": [9.3, 11.1, 12.3], "HSE06-D3(BJ)": [10.8, 12.3, "at once"], "ωB97M-V": [11.3, 12.7, "at once"], "spread": [3.6, null, null]}}}, "fastest_reaction_by_r²SCAN+rVV10_at_250_C": {"equation": "O–H* + Ru(dmbd)(CO)₃ → O–Ru(CO)₃(dmbd·H)*", "doubts": ["Some of these results are doubtful; see the notes after them."], "sort": "addition of the face's O–H to its dmbd ligand and its Ru", "lengths_at_its_top_Å": {"O–H, parting": 1.56, "H–C, forming": 1.22, "Ru–O, forming": 2.97}, "bader_charge_of_the_gas's_atoms_at_its_end_e": 0.7, "barrier_eV": {"r²SCAN+rVV10": 1.22, "rev-vdW-DF2": 1.19, "optB88-vdW": 1.19, "HSE06-D3(BJ)": 1.28, "ωB97M-V": 1.23, "spread": "0.09 eV (7%)"}, "top_eV": {"r²SCAN+rVV10": 0.53, "rev-vdW-DF2": 0.6, "optB88-vdW": 0.3, "HSE06-D3(BJ)": 0.51, "ωB97M-V": 0.5, "spread": "0.30 eV (57%)"}, "reaction_energy_eV": {"r²SCAN+rVV10": -0.7, "rev-vdW-DF2": -0.55, "optB88-vdW": -0.91, "HSE06-D3(BJ)": -0.66, "ωB97M-V": -0.73, "spread": "0.36 eV (51%)"}, "vibrations": "calculated", "log10_prefactor_per_second_at_250_C": 12.1, "notes_on_the_results": {"doubts": ["By r²SCAN+rVV10 at 250 °C its product mostly falls back, so its rate rests on the assumed further step, and would be higher if that is quicker.", "A path with a saddle 0.34 eV lower was passed over, for its poorer product or its other stages."]}}, "log10_rate_of_the_fastest_reaction_per_site_per_second": {"r²SCAN+rVV10": [-9.1, -9.5, -9.6], "rev-vdW-DF2": [-10.1, -10.9, -9.9], "optB88-vdW": [-6.3, -7.4, -7.6], "HSE06-D3(BJ)": [-9.0, -9.9, -9.7], "ωB97M-V": [-8.7, -9.1, -9.5], "spread": [3.8, 3.5, 2.3]}, "other_reactions": [{"equation": "Ru(dmbd)(CO)₃ → Ru(dmbd)(CO)₂* + CO", "r²SCAN+rVV10": {"reaction_energy_with_the_by_product_in_the_gas_eV": 1.06}}]}}, "inhibitor_on_the_clean_surfaces": {"Ru(0001)": {"cell": "1.01 nm², 64 atoms before the gas, 3×3 k-points and 510 eV", "whole_molecule": {"held_by": "3 bonds between its C and the face's Ru and 1 bond between its N and the face's Ru", "shortest_distances_Å": {"its C to the face's Ru": 2.15, "its N to the face's Ru": 2.21}, "its_most_stretched_bond": "C–C, by 4%", "bader_charge_of_the_bound_molecule_e": -0.29, "binding_energy_eV": {"r²SCAN+rVV10": -3.48, "rev-vdW-DF2": -3.03, "optB88-vdW": -2.75, "spread": "0.73 eV (21%)"}, "vibrations": "calculated", "desorption": {"log10_prefactor_per_second_at_250_C": 19.0, "log10_rate_constant_per_second": {"r²SCAN+rVV10": [-22.2, -14.3, -8.9], "rev-vdW-DF2": [-16.8, -10.0, -5.3], "optB88-vdW": [-13.5, -7.2, -3.0], "spread": [8.7, 7.1, 5.9]}}}, "fastest_reaction_by_r²SCAN+rVV10_at_250_C": {"equation": "aniline → NHPh* + H*, by N–H scission", "doubts": ["Some of these results are doubtful; see the notes after them."], "sort": "scission of its N–H bond", "lengths_at_its_top_Å": {"N–H, parting": 1.45}, "bader_charge_of_the_gas's_atoms_at_its_end_e": -1.01, "barrier_eV": {"r²SCAN+rVV10": 0.95, "rev-vdW-DF2": 0.91, "optB88-vdW": 0.94, "spread": "0.04 eV (4%)"}, "top_eV": {"r²SCAN+rVV10": -2.53, "rev-vdW-DF2": -2.12, "optB88-vdW": -1.8, "spread": "0.73 eV (29%)"}, "vibrations": "calculated and estimated", "log10_prefactor_per_second_at_250_C": 13.3, "notes_on_the_results": {"doubts": ["By r²SCAN+rVV10 at 250 °C its H could return within a second, so its rate holds only if that H is carried off.", "Its reaction energy is that of a lower form of the product, to which no way was calculated."]}}, "log10_rate_of_the_fastest_reaction_per_site_per_second": {"r²SCAN+rVV10": [5.3, 5.3], "rev-vdW-DF2": [4.6, 5.3, 5.3], "optB88-vdW": [5.3, 5.3]}, "other_reactions": [{"equation": "aniline → C₆H₆N* + H*, by C–H scission"}]}, "SiOCH": {"cell": "1.45 nm², 109 atoms before the gas, 1×1 k-points and 540 eV", "whole_molecule": {"held_by": "1 hydrogen bond between its N and the face's H and 1 hydrogen bond between its H and the face's O", "shortest_distances_Å": {"its N to the face's H": 1.87, "its H to the face's O": 2.24}, "bader_charge_of_the_bound_molecule_e": 0.06, "binding_energy_eV": {"r²SCAN+rVV10": -0.93, "rev-vdW-DF2": -0.91, "optB88-vdW": -1.13, "HSE06-D3(BJ)": -1.05, "ωB97M-V": -0.98, "spread": "0.22 eV (24%)"}, "vibrations": "calculated", "desorption": {"log10_prefactor_per_second_at_250_C": 17.6, "log10_rate_constant_per_second": {"r²SCAN+rVV10": [7.8, 9.7, 10.9], "rev-vdW-DF2": [8.1, 9.9, 11.1], "optB88-vdW": [5.4, 7.8, 9.3], "HSE06-D3(BJ)": [6.3, 8.5, 9.9], "ωB97M-V": [7.2, 9.2, 10.5], "spread": [2.7, 2.1, 1.8]}}}, "fastest_reaction_by_r²SCAN+rVV10_at_250_C": {"equation": "aniline → NHPh* + H*, by N–H scission, opening one of the face's Si–O bonds", "doubts": ["Some of these results are doubtful; see the notes after them."], "sort": "scission of its N–H bond", "lengths_at_its_top_Å": {"N–H, parting": 1.48, "O–Si, parting": 1.95, "H–O, forming": 1.08, "N–Si, forming": 1.84}, "bader_charge_of_the_gas's_atoms_at_its_end_e": -0.11, "barrier_eV": {"r²SCAN+rVV10": 1.51, "rev-vdW-DF2": 1.56, "optB88-vdW": 1.6, "HSE06-D3(BJ)": 1.48, "ωB97M-V": 1.52, "spread": "0.12 eV (8%)"}, "top_eV": {"r²SCAN+rVV10": 0.58, "rev-vdW-DF2": 0.65, "optB88-vdW": 0.48, "HSE06-D3(BJ)": 0.43, "ωB97M-V": 0.53, "spread": "0.22 eV (38%)"}, "vibrations": "calculated", "log10_prefactor_per_second_at_250_C": 12.2, "notes_on_the_results": {"doubts": ["By r²SCAN+rVV10 at 250 °C its product mostly falls back, so its rate rests on the assumed further step, and would be higher if that is quicker."]}}, "log10_rate_of_the_fastest_reaction_per_site_per_second": {"r²SCAN+rVV10": [-7.3, -8.1, -7.2], "rev-vdW-DF2": [-9.6, -8.7, -7.4], "optB88-vdW": [-7.5, -7.0, -5.9], "HSE06-D3(BJ)": [-6.1, -7.3, -6.7], "ωB97M-V": [-6.7, -7.5, -7.1], "spread": [3.5, 1.7, 1.5]}, "other_reactions": [{"equation": "OH* + aniline → NHPh* + H₂O", "r²SCAN+rVV10": {"reaction_energy_with_the_by_product_in_the_gas_eV": 0.24}}]}}, "inhibitor_layers": {"Ru(0001)": {"form": "a layer of C₆H₆N from aniline, held by N–Ru and C–Ru bonds (aniline → C₆H₆N* + ½ H₂)", "molecules_in_the_cell": 3, "molecules_per_nm2": 1.9, "height_Å": 2.6, "bonds_to_the_face": {"N–Ru": {"for_each_molecule": 1.0, "mean_Å": 2.14}, "C–Ru": {"for_each_molecule": 4.7, "mean_Å": 2.28}}, "share_of_the_face_hidden_from_above": 0.74, "widest_opening_from_above_Å": 3.6, "widest_opening_with_one_missing_Å": 6.8, "energy_of_adding_the_first_eV": {"r²SCAN+rVV10": -2.85, "rev-vdW-DF2": -2.47, "optB88-vdW": -2.26, "spread": "0.59 eV (21%)"}, "loss_by_H₂": {"equation": "C₆H₆N* + H₂ → aniline + H*", "doubts": ["Some of these results are doubtful; see the notes after them."], "top_eV": {"rev-vdW-DF2": -0.07, "optB88-vdW": 0.04}, "note": "In r²SCAN+rVV10 its top is crossed far faster than this, and the rate is set by the escape of what leaves.", "reaction_energy_with_the_by_product_adsorbed_eV": {"rev-vdW-DF2": -0.86, "optB88-vdW": -0.77}, "reaction_energy_with_the_by_product_in_the_gas_eV": {"r²SCAN+rVV10": 1.84, "rev-vdW-DF2": 1.58, "optB88-vdW": 1.45, "spread": "0.39 eV (21%)"}, "vibrations": "calculated", "log10_rate_per_molecule_per_second": {"r²SCAN+rVV10": [-14.5, -9.3, -6.3], "rev-vdW-DF2": [-10.7, -6.8], "optB88-vdW": [-9.2, -5.6, -3.2]}, "notes_on_the_results": {"doubts": ["The layer is crowded, in that its weakest molecule gains 0.5 eV less than a lone one in r²SCAN+rVV10. Any one molecule's loss can relieve that, so a fast loss may only thin the layer."]}}}, "SiOCH": {"form": "a layer of C₆H₆N and H from aniline, held by N–Si bonds, in which each molecule has opened one of the face's own bonds (aniline → C₆H₆N* + H*)", "doubts": ["Some of these results are doubtful; see the notes after them."], "height_Å": 5.3, "bonds_to_the_face": {"N–Si": {"for_each_molecule": 1.0, "mean_Å": 1.73}}, "hydrogen_bonds": {"the face's O–H to its N": {"for_each_molecule": 0.2, "mean_Å": 1.81}}, "share_of_the_face_hidden_from_above": 0.88, "widest_opening_from_above_Å": 2.2, "widest_opening_with_one_missing_Å": 3.1, "face's_protons_left_in_the_cell": {"O–H": 8}, "energy_of_adding_the_first_eV": {"r²SCAN+rVV10": -0.95, "rev-vdW-DF2": -0.88, "optB88-vdW": -1.04, "HSE06-D3(BJ)": -1.04, "ωB97M-V": -0.98, "spread": "0.16 eV (17%)"}, "notes_on_the_results": {"doubts": ["By r²SCAN+rVV10 this form wouldn't be taken up in 100 s at 100 Pa and then stay for a second, between 100 and 300 °C, so the layer may not form.", "Its first molecule's energy is -0.95 eV in r²SCAN+rVV10, where the separate calculation of its reactions on the clean face gave -0.54, at another site or in another pose or cell.", "The layer with a hole lies 0.5 eV above the best packing of as many molecules, and one of its face's atoms is 3.3 Å from its place on the clean face. So the hole may be more reactive than a site that was never filled."]}}}, "precursor_on_a_full_layer": {"Ru(0001)": {"cell": "1.57 nm², with 139 atoms in the slab and its layer, 2×2 k-points and a cutoff of 540 eV", "whole_molecule": {"held_by": "no bond or hydrogen bond, going by distances", "shortest_distances_Å": {"its H to the face's Ru": 2.77}, "height_of_its_Ru_above_the_undisturbed_layer's_highest_heavy_atom_Å": 3.2, "bader_charge_of_the_bound_molecule_e": -0.06, "binding_energy_eV": {"r²SCAN+rVV10": -0.89, "rev-vdW-DF2": -0.71, "optB88-vdW": -0.94, "spread": "0.23 eV (26%)"}, "vibrations": "estimated", "desorption": {"log10_prefactor_per_second_at_250_C": 18.4, "log10_rate_constant_per_second": {"r²SCAN+rVV10": [9.2, 11.0, 12.2], "rev-vdW-DF2": [11.3, 12.7, "at once"], "optB88-vdW": [8.5, 10.4, 11.7], "spread": [2.8, 2.3, null]}}}, "fastest_reaction_by_r²SCAN+rVV10_at_250_C": {"equation": "Ru(dmbd)(CO)₃ → C₉H₉O₃Ru* + H*, by C–H scission, where the product has changes beyond this equation (1 more C–H bond parted)", "doubts": ["Some of these results are doubtful; see the notes after them."], "sort": "scission of one of its C–H bonds", "lengths_at_its_top_Å": {"C–H, parting": 1.46}, "barrier_eV": "Its top lies below the bound state that is given.", "reaction_energy_eV": {"r²SCAN+rVV10": -3.0, "rev-vdW-DF2": -2.37, "optB88-vdW": -2.13, "spread": "0.87 eV (29%)"}, "vibrations": "estimated", "notes_on_the_results": {"doubts": ["Its saddle wasn't followed down to the reactants and the products.", "Other bonds changed too, or an inhibitor was pushed up, and the energies include that."]}}, "notes_on_the_results": {"doubts": ["The whole precursor binds more strongly once it has entered between the inhibitors, which is listed as a reaction."]}}, "SiOCH": "It wasn't calculated, since this layer isn't shown to stay at any of these temperatures, by any of the methods."}, "precursor_on_a_layer_with_one_molecule_missing": {"Ru(0001)": {"cell": "1.57 nm², with 126 atoms in the slab and its layer, 2×2 k-points and a cutoff of 540 eV", "not_searched": ["No further reaction was searched, since in the learned potential the precursor reacts freely with the face itself."], "whole_molecule": {"held_by": "bonding of its C to the face's Ru, bonding of its Ru to the face's Ru and bonding of its O to the face's Ru", "shortest_distances_Å": {"its C to the face's Ru": 1.97}, "height_of_its_Ru_above_the_undisturbed_layer's_highest_heavy_atom_Å": 0.2, "bader_charge_of_the_bound_molecule_e": -1.68, "binding_energy_eV": {"r²SCAN+rVV10": -4.36, "rev-vdW-DF2": -3.71, "optB88-vdW": -3.51, "spread": "0.85 eV (19%)"}, "vibrations": "estimated", "desorption": {"log10_prefactor_per_second_at_250_C": 21.0, "log10_rate_constant_per_second": {"r²SCAN+rVV10": [-30.0, -20.2, -13.6], "rev-vdW-DF2": [-22.3, -14.0, -8.4], "optB88-vdW": [-19.9, -12.1, -6.8], "spread": [10.1, 8.1, 6.8]}}}, "fastest_reaction_by_r²SCAN+rVV10_at_250_C": {"equation": "Ru(dmbd)(CO)₃ → Ru(dmbd)(CO)₂* + CO*", "doubts": ["Some of these results are doubtful; see the notes after them."], "sort": "scission of its Ru–CO bond", "reaction_energy_eV": {"r²SCAN+rVV10": -4.82, "rev-vdW-DF2": -4.16, "optB88-vdW": -4.04, "spread": "0.78 eV (16%)"}, "vibrations": "estimated", "notes_on_the_results": {"doubts": ["No barrier was found on the path to its product, so its rate is an upper limit.", "That nothing hinders its way from the gas is the learned potential's finding alone."]}}, "other_reactions": [{"equation": "Ru(dmbd)(CO)₃ → its products* (Ru–C parted)", "doubts": ["Some of these results are doubtful; see the notes after them."], "r²SCAN+rVV10": {"reaction_energy_eV": -4.14}, "notes_on_the_results": {"doubts": ["No barrier was found.", "At 250 °C its product mostly falls back.", "That nothing hinders its way from the gas is the learned potential's finding alone."]}}]}, "SiOCH": "It wasn't calculated, since this layer isn't shown to stay at any of these temperatures, by any of the methods."}, "comparison": {"about": "These are calculated steps on ideal slabs, and no forecast of whether or where a film grows, even where the methods agree. A rule that we built on such steps called 22 of 50 published cases of selective deposition rightly (44%), where always saying “no selectivity” gets 25. What follows comes from the same states as the rates above. The precursor's uptake is how often an empty site gains it for at least a second. Where the bound molecule stays that long, every collision is assumed to count, less any that a calculated saddle before that state turns back. Otherwise it's the collisions times the chance of its likeliest reaction that leaves its central atom there. It has a range where a product can fall back or carry that atom off, or where the whole molecule, if it ignored its neighbours, would fill most sites but leaves within a second, as the further step that uses that state up takes a second or no time. Where r²SCAN+rVV10 has a by-product leave within that second, its calculated exit is the further step, and gives no range. By our own criterion the inhibitor stays where a lone molecule takes the layer's form within 100 s at 100 Pa, and then can't return to the gas within a second. A form that loses an H to a metal, or an acidic one to a bare metallic nitride's N or a metal's adsorbed O (whose hop to the metal is assumed), stays instead unless it's over 0.2 eV uphill in free energy, with that H adsorbed or gone as H₂ at 0.1 Pa, and always where we lack the H's energy. The layer is then taken to be complete, unless heat removes one of its molecules, or takes one over the top of a scission on a metal (other than a β hydrogen's), within a second, which may only thin it, and the precursor then has no rate. Nor has it where a form that wouldn't last crosses such a top, or loses one of two fragments other than H, sooner than it returns to the gas. Otherwise, where no form stays the surface is taken to be clean, though a few molecules may still break there, and where only another form does, whose layer wasn't calculated, the precursor has no rate. A layer is full by our own cut-off on what a further molecule gains, and a missing molecule's site is as it was before the inhibitor came. Further bonds, cross-links and reactions of a molecule's leftover ligands are left out, and only a few sorts of loss were searched. A form that has given off a by-product is assumed not to return, though on a hydroxylated oxide it might, by taking a neighbouring OH's proton.", "the_inhibitor's_fate": {"Ru(0001)": {"note": "These leave out its decomposition, which has no calculated rate.", "r²SCAN+rVV10": ["stays unless it decomposes", "stays unless it decomposes", "stays unless it decomposes"], "rev-vdW-DF2": ["stays unless it decomposes", "stays unless it decomposes", "stays unless it decomposes"], "optB88-vdW": ["stays unless it decomposes", "stays unless it decomposes", "stays unless it decomposes"]}, "SiOCH": {"r²SCAN+rVV10": ["doesn't stay by the paths that were found", "doesn't stay by the paths that were found", "doesn't stay"], "rev-vdW-DF2": ["doesn't stay by the paths that were found", "doesn't stay by the paths that were found", "doesn't stay"], "optB88-vdW": ["doesn't stay by the paths that were found", "doesn't stay by the paths that were found", "doesn't stay"], "HSE06-D3(BJ)": ["doesn't stay by the paths that were found", "doesn't stay by the paths that were found", "doesn't stay"], "ωB97M-V": ["doesn't stay by the paths that were found", "doesn't stay by the paths that were found", "doesn't stay"]}}, "log10_of_the_precursor's_uptake_on_Ru(0001)_over_that_on_SiOCH": {"without the inhibitor": {"r²SCAN+rVV10": [13.3, "12.0 to 13.6", "11.1 to 13.7"], "rev-vdW-DF2": [14.3, "12.6 to 15.0", "11.6 to 14.0"], "optB88-vdW": [10.5, "9.7 to 11.5", "9.2 to 11.7"], "spread": [3.8, 3.5, 2.4]}}, "at_250_C": {"the inhibitor": "By r²SCAN+rVV10, on Ru(0001) the inhibitor stays unless it decomposes, and on SiOCH it doesn't stay by the paths that were found. On Ru(0001) one more molecule would still lower the free energy, by about 0.2 eV, so a real layer may be denser, and may block better. On Ru(0001) no rate is given for the layer's loss by heat. The film's own surface is like Ru(0001), so in this model further doses of the inhibitor would fare on the film as they do there.", "without the inhibitor": "By r²SCAN+rVV10, on Ru(0001) the precursor binds by 4.1 eV and stays, and is assumed to be taken up at every collision, which is an upper limit, as any barrier on its way in is left out. On SiOCH the precursor is taken up by reacting (O–H* + Ru(dmbd)(CO)₃ → O–Ru(CO)₃(dmbd·H)*), at about 10^-9 s⁻¹, or at about 10^-8 s⁻¹ if that product, which can fall back, is used up at once. On SiOCH that reaction may have an easier way than the one that is given, so the rate may be too low. Its calculated uptake is at least tenfold faster on Ru(0001) by all 3 methods."}}}